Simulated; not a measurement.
{"formula": "Ba4SeS3", "space_group": "P2/m", "property": "band gap", "method": {"name": "HSE06, without phonons or spin–orbit coupling, but for the values that name the coupling", "program": "dft", "known_error": "In our tests on 150 semiconductors to which it gave 1 to 4 eV, HSE06 missed the measured gap by 0.3 eV on average, and was up to about 1 eV too narrow in ionic ones."}, "notes": ["Coordinates of k are in the reciprocal axes of the conventional cell."], "caution": "The crystal's structure or ground state is in some doubt; see the notes after the results.", "structure": {"cell": {"a": 7.65, "b": 4.412, "c": 7.815, "beta": 90.03}, "sites": [["Ba", "2m", 0.3375, 0, 0.2501], ["Ba", "2n", 0.1704, 0.5, 0.7427], ["Se", "1a", 0, 0, 0], ["S", "1c", 0, 0, 0.5], ["S", "1e", 0.5, 0.5, 0], ["S", "1h", 0.5, 0.5, 0.5]], "relaxed_in": "r²SCAN+rVV10", "starting_structure": "a calculated one from the Open Quantum Materials Database"}, "values": {"band_gap_eV": 2.69, "gap_type": "direct", "valence_top_at": "Γ", "conduction_bottom_at": "Γ", "least_direct_gap_eV": 2.69, "band_gap_with_spin_orbit_eV": 2.67}, "ground_state": {"method": "r²SCAN+rVV10", "program": "dft", "energy_above_hull_meV_per_atom": 71, "band_gap_eV": 2.1, "magnetic_order": "none"}, "notes_on_the_results": {"notes": ["The conduction bands are as low at the zone-boundary point k = (0.5, 0.5, 0), to within 0.01 eV.", "The gap with spin–orbit coupling is HSE06's, less the 0.02 eV that the coupling takes from the gap in r²SCAN on this structure.", "The remaining notes are on the crystal's structure and ground state.", "Another structure of this formula, one from Alexandria in space group Cmmm, lies 66 meV per atom below the crystal."]}, "run_times": {"this_property": ["HSE06 single point with band energies (8 atoms, 45 k-points, bands at 3 k-points): 16 s on 16 vCPUs (AMD EPYC).", "r²SCAN single point, 2 runs (8 atoms): 8 s (45 k-points) and 13 s (168 k-points) on 4 vCPUs (AMD EPYC).", "r²SCAN single point with band energies, 2 runs (8 atoms, 45 k-points): 9 s (bands at 10 k-points) and 14 s (bands at 64 k-points) on 4 vCPUs (AMD EPYC).", "r²SCAN+SOC single point with band energies (8 atoms, 45 k-points, with a search for the band edges over many further k-points): 8 s on 16 vCPUs (AMD EPYC).", "Together these used 9.3 vCPU-minutes.", "Of these, the runs added for a study of the band edges with spin–orbit coupling (methods run: r²SCAN, r²SCAN+SOC) used 5.1 vCPU-minutes.", "A calculation may also rest on runs that weren't added for it."]}}